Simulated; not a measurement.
{"formula": "Tl3InAt4", "space_group": "I4/mmm", "property": "effective masses", "method": {"name": "r²SCAN+rVV10 without spin–orbit coupling or phonons, as the bare bands' conductivity masses, averaged over each edge's carriers at 300 K", "program": "The DFT code and BoltzTraP2 26.3.1", "known_error": "Without spin–orbit coupling, masses in compounds of Tl, Pb, Bi, Po or At can be far off, and in our tests on two lead chalcogenides were about four times the measured ones or more."}, "notes": ["A carrier's mass is the harmonic mean over directions.", "The distance to the next band is the least at one k-point, among the states within 0.1 eV of the edge.", "Spin–orbit coupling on its heavy atoms can change the masses markedly.", "Coordinates of k are in the reciprocal axes of the conventional cell.", "The remaining notes are on the crystal's structure and ground state.", "Nearly all the compounds of At from which the hull is built are copies of like elements' compounds, so a missing competing phase is likelier than usual.", "Spin–orbit coupling, left out unless a result names it, is strong in At. In our r²SCAN tests it raised four astatides' formation energies by 0.2 eV per At atom, lowered KAtF₄'s by as much, and narrowed the astatides' gaps by up to 0.9 eV.", "The ground state's two gaps alone don't show whether spin–orbit coupling has inverted the bands.", "Without spin–orbit coupling, a narrow gap in r²SCAN+rVV10 of a compound of Sb, Te, Hg or Tl can be too wide as well as too narrow.", "With spin–orbit coupling a gap in r²SCAN+rVV10 is usually too narrow, unless the bands are inverted, so it needn't be nearer the real one than the gap without."], "caution": "Some of these results are doubtful; see the notes after them.", "structure": {"cell": {"a": 7.037, "c": 14.076}, "sites": [["Tl", "2a", 0, 0, 0], ["Tl", "4d", 0, 0.5, 0.25], ["In", "2b", 0, 0, 0.5], ["At", "4c", 0, 0.5, 0], ["At", "4e", 0, 0, 0.2514]], "relaxed_in": "r²SCAN+rVV10", "starting_structure": "a guess, made by putting other elements into another crystal's structure, with its cell estimated from like compounds, by learned potentials and a fit to DFT's volumes"}, "values": {"electron_mass_mₑ": 0.25, "electron_masses_by_direction_mₑ": {"in the ab plane": 0.25, "along c": 0.26}, "electron_density_of_states_mass_mₑ": 0.51, "effective_density_of_conduction_states_at_300_K_per_cm3": 9.2e+18, "conduction_bottom_at": "zone-boundary point k = (0.5, 0.5, 0)", "distance_to_the_next_conduction_band_eV": 0.01, "hole_mass_mₑ": 0.28, "hole_masses_by_direction_mₑ": {"in the ab plane": 0.25, "along c": 0.37}, "hole_density_of_states_mass_mₑ": 0.42, "effective_density_of_valence_states_at_300_K_per_cm3": 6.9e+18, "valence_top_at": "zone-boundary point k = (0.5, 0.5, 0)", "distance_to_the_next_valence_band_eV": 0.59}, "ground_state": {"method": "r²SCAN+rVV10", "program": "dft", "energy_above_hull_meV_per_atom": 25, "magnetic_order": "none"}, "notes_on_the_results": {"notes": ["Spin–orbit coupling may invert these bands, which would make these masses false."]}, "run_times": {"this_property": ["r²SCAN+rVV10 single point with band energies (8 atoms, 32 k-points, bands at 20 k-points): 43 s on 4 vCPUs (Intel Xeon).", "r²SCAN+rVV10 single point with band energies, 5 runs (8 atoms, 32 k-points): from 11 s (bands at 87 k-points) to 50 s (bands at 320 k-points) on 16 vCPUs (Intel Xeon), summing to 2.4 min.", "BoltzTraP2, band interpolation and Boltzmann transport (8 atoms, 5 bands, 320 irreducible k-points): 6 s on 4 vCPUs (AMD EPYC).", "Together these used 42 vCPU-minutes."]}}